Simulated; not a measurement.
{"formula": "Pb3WO6", "space_group": "P2_1/c", "property": "band gap", "method": {"name": "HSE06, without phonons or spin–orbit coupling, but for the values that name the coupling", "program": "dft", "known_error": "In our tests on 25 oxides of early transition metals to which it gave 2 to 4 eV, HSE06 missed the measured gap, mostly an edge of absorption, by 0.4 eV on average, and was usually too wide."}, "notes": ["HSE06's band edges were sought on its k-mesh, at points where the ground state's bands lie at or near their edges, and where its own levels pointed to a narrower gap. So a place that symmetry doesn't fix is usually taken from those bands, and is only rough.", "The change that spin–orbit coupling makes to the gap is from HSE06 made self-consistent with it.", "HSE06's band edges weren't searched for again with the coupling, so its gap with that may really be narrower.", "Coordinates of k are in the reciprocal axes of the conventional cell.", "The remaining notes are on the crystal's structure and ground state.", "A real form can lie above another if it is made at high pressure or temperature. DFT can also misrank two forms, as r²SCAN puts rutile above anatase, and hcp Co above bcc."], "caution": "The crystal's structure or ground state is in some doubt; see the notes after the results.", "values": {"band_gap_eV": 3.05, "gap_type": "indirect, but nearly direct", "valence_top_at": "Γ", "conduction_bottom_at": "near k = (0.16, 0, −0.02)", "least_direct_gap_eV": 3.07, "least_direct_gap_at": "near k = (0.09, 0, 0.04)", "band_gap_with_spin_orbit_eV": 2.94, "least_direct_gap_with_spin_orbit_eV": 2.95}, "structure": {"cell": {"a": 7.912, "b": 8.583, "c": 10.009, "beta": 93.29}, "sites": [["Pb", "4e", -0.0054, 0.2007, 0.502], ["Pb", "4e", 0.2278, 0.5045, 0.7374], ["Pb", "4e", 0.2874, -0.0345, 0.7867], ["W", "4e", 0.4907, 0.6932, 0.0107], ["O", "4e", 0.0434, -0.0042, 0.6412], ["O", "4e", 0.2629, 0.6745, 0.9069], ["O", "4e", 0.3052, 0.1889, 0.3879], ["O", "4e", 0.3571, 0.7533, 0.1483], ["O", "4e", 0.448, 0.0328, 0.6124], ["O", "4e", 0.5433, 0.6366, 0.4211]], "relaxed_in": "r²SCAN+rVV10", "starting_structure": "a calculated one from the Materials Project"}, "ground_state": {"method": "r²SCAN+rVV10", "program": "dft", "energy_above_hull_meV_per_atom": 45, "band_gap_eV": 2.36, "band_gap_with_spin_orbit_eV": 2.25, "magnetic_order": "none"}, "notes_on_the_results": {"notes": ["At their nearest, the two edges' k-points lie 0.13 Å⁻¹ apart.", "The remaining notes are on the crystal's structure and ground state.", "The crystal's relaxation moved far from the starting structure.", "The crystal's strongest bonds, judged by their lengths, formed chains before its relaxation, and now form a three-dimensional network.", "The crystal lies 45 meV per atom above another structure of this formula, one built by analogy with a form of Pb₃UO₆, in space group Pna2_1.", "The ground state's band edges weren't searched for again with spin–orbit coupling, so its gap with that may be too wide."]}, "run_times": {"this_property": ["HSE06 single point with band energies (40 atoms, 3×3×3 k-mesh, bands at 9 k-points): 47 s on 32 vCPUs (AMD EPYC).", "HSE06 single point with band energies (40 atoms, 8 k-points, bands at 3 k-points): 53 s on 16 vCPUs (Intel Xeon).", "HSE06+SOC single point with band energies (40 atoms, 8 k-points, bands at 3 k-points): 5.0 min on 32 vCPUs (Intel Xeon).", "Together these used 3.3 vCPU-hours."]}}